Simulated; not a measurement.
{"formula": "GdCuAl", "space_group": "P-62m", "property": "Mössbauer parameters", "of": {"nucleus": "155Gd"}, "method": {"name": "r²SCAN", "program": "dft", "known_error": "In our tests its isomer shifts missed 17 measured ones by 0.02 mm/s on average, of a range of 0.7."}, "notes": ["The parameters are for atoms at rest. Velocities are for the γ ray of 86.5 keV. The coupling is eQVzz, for the ground level's tabulated quadrupole moment Q of +1270 mb (Stone, IAEA, INDC(NDS)-0833, 2021).", "The isomer shift is against a source in SmPd₃, from the density at the nucleus by a straight line that is fitted to the measured shifts of 17 sites. Thirteen of those sites are in closely related silicides, and none is in an oxide. In our tests on three metals, Vzz was 0.4 to 1.6 times the measured one.", "Spin–orbit coupling is left out, which can move the gradients at and beside Gd. In our tests it moved some heavy elements' by next to nothing, and Bi's in Bi₂Se₃ by over half.", "The gradients are those of the magnetic state, whose order, uneven filling of the orbitals or slight distortion can give a site a gradient or an asymmetry that the structure's symmetry forbids.", "The remaining notes are on the crystal's structure and ground state.", "r²SCAN can choose the wrong magnetic order in a metal."], "caution": "The crystal's structure or ground state is in some doubt; see the notes after the results.", "values": {"sites": {"Gd": {"isomer_shift_mm_per_s": 0.31, "quadrupole_coupling_mm_per_s": 1.66, "Vzz_1e21_V_per_m2": 3.76, "asymmetry": 0.56, "Vzz_axis": "at right angles to c (towards a neighbouring Cu)"}}}, "structure": {"cell": {"a": 6.957, "c": 4.143}, "sites": [["Gd", "3f", 0.4156, 0, 0], ["Cu", "1a", 0, 0, 0], ["Cu", "2d", "1/3", "2/3", 0.5], ["Al", "3g", 0.766, 0, 0.5]], "relaxed_in": "r²SCAN", "starting_structure": "a calculated one from the Materials Project"}, "ground_state": {"method": "r²SCAN", "program": "dft", "energy_above_hull_meV_per_atom": 0, "magnetic_order": "ferromagnetic"}, "notes_on_the_results": {"notes": ["No hyperfine field is given, since in our tests at Eu and Gd its contact part was 3 to 8 times the whole measured field.", "The remaining notes are on the crystal's structure and ground state.", "Learned potentials relaxed some other structures of this formula and put them higher, and DFT didn't calculate them, so one may still be lower."]}, "run_times": {"this_property": ["r²SCAN single point with electric field gradients, 2 runs (9 atoms, spin-polarised): 53 s (1,215 k-points) and 1.8 min (2,880 k-points) on 16 vCPUs (AMD EPYC)."]}}